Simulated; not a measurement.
{"formula": "NaVS2", "space_group": "R3m", "property": "band gap", "method": {"name": "HSE06, without phonons or spin–orbit coupling", "program": "dft", "known_error": "In our tests on 44 magnetic insulators of 3d metals, HSE06 missed the measured gap, mostly an edge of absorption, by 0.7 eV on average, and was usually too wide."}, "notes": ["Whether the gap is direct is judged in the zone of the magnetic cell, which is 4 times as large as the crystal's primitive cell and folds its bands.", "HSE06 can open a false gap in a magnetic chalcogenide, pnictide or intermetallic compound of V, Cr, Fe, Co or Ni that is really a metal, or make a real gap far too wide: in one of our tests three times the measured one.", "The remaining notes are on the crystal's structure and ground state.", "A real form can lie above another if it is made at high pressure or temperature. DFT can also misrank two forms, as r²SCAN puts rutile above anatase, and hcp Co above bcc.", "r²SCAN can choose the wrong magnetic order, or give one to a crystal that really has none."], "caution": "The crystal's structure or ground state is in some doubt; see the notes after the results.", "structure": {"cell": {"a": 3.543, "c": 20.115}, "sites": [["Na", "3a", 0, 0, 0], ["V", "3a", 0, 0, 0.1681], ["S", "3a", 0, 0, 0.5693], ["S", "3a", 0, 0, 0.7665]], "relaxed_in": "r²SCAN", "starting_structure": "a calculated one from the Materials Project"}, "values": {"band_gap_eV": 1.63, "gap_type": "indirect", "least_direct_gap_eV": 1.68}, "ground_state": {"method": "r²SCAN", "program": "dft", "energy_above_hull_meV_per_atom": 20, "band_gap_eV": 0.07, "magnetic_order": "antiferromagnetic", "kind_of_order_is_decided_in_this_method": false}, "notes_on_the_results": {"notes": ["The remaining notes are on the crystal's structure and ground state.", "The crystal lies 20 meV per atom above another structure of this formula, one from the Materials Project in space group R-3m.", "The magnetic order is undecided, since the lowest states are too close to rank with confidence.", "In its magnetic order, a distortion strains the crystal by up to 1.0% and shifts atoms by up to 0.03 Å, which is averaged out in the structure that is given.", "Calculated moments can open a gap as narrow as this crystal's in one that is really a metal, as r²SCAN's do in TaSe₂, though a real gap may also be wider."]}, "run_times": {"this_property": ["HSE06 single point with band energies (16 atoms, 36 k-points, bands at 6 k-points, spin-polarised): 1.7 min on 16 vCPUs (AMD EPYC)."]}}